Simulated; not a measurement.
{"formula": "Mg3Pd2Sn", "space_group": "P4/mmm", "property": "relaxed structure and formation energy", "method": {"name": "r²SCAN", "program": "dft", "known_error": "On alloys and other crystals with few anions or none in our tests, it missed measured formation enthalpies by 0.05 eV per atom and volumes by 1.5% on average. Its competing phases and elements may have used any of our builds. Put on one zero, their energies agreed within 0.13 meV per atom in nine of ten, but about one magnetic run in fifty ended in another state."}, "notes": ["A learned potential took the relaxation's first steps, and DFT finished it. No distortion of lower symmetry was looked for, except any that an order of spins or orbitals brings, so the crystal may be unstable against one.", "The values with spin–orbit coupling rest on a further run, with no atom moved. All the others leave it out.", "The hull is built from a list of measured and predicted phases of these elements, in the same method. Most of those were relaxed by a learned potential and then loosely by DFT, which in a few left the potential's cell as it was.", "In our tests the cohesive energies of 22 transition metals missed by 0.4 eV per atom on average, and a compound carries its elements' errors in proportion.", "The states at the Fermi level are averaged over about 0.1 eV.", "A label such as Mg1 counts that element's sites, in the structure's order.", "The formation energy is relative to hcp Mg, fcc Pd (ferromagnetic in r²SCAN, unlike the real metal; the moments lower that metal by about 10 meV per Pd atom) and grey Sn.", "Our list of phases has no other structure of this formula, so none was compared.", "r²SCAN puts grey tin, the reference for Sn, about 0.1 eV per atom too far below white tin, the metal (against the real difference in Mehl et al., arXiv:2010.07168). So a metal's formation energy can be about 0.1 eV too high for each Sn atom, as our fit to measured intermetallics also finds, with a wide scatter. That changes its energy above the hull only where elemental Sn is a competing phase."], "values": {"formation_energy_eV_per_atom": -0.519, "energy_above_hull_meV_per_atom": 43, "cohesive_energy_eV_per_atom": 3.28, "band_gap_eV": 0.0, "states_at_fermi_level_per_eV_per_atom": 0.34, "unenhanced_sommerfeld_coefficient_mJ_per_K2_per_mol_of_atoms": 0.8, "density_g_per_cm3": 6.13, "volume_Å3_per_atom": 18.27, "magnetic_order": "none", "formation_energy_with_spin_orbit_eV_per_atom": -0.516, "band_gap_with_spin_orbit_eV": 0.0, "states_at_fermi_level_with_spin_orbit_per_eV_per_atom": 0.34, "dimensions_of_bonding": 3, "is_polar": false, "nearest_neighbours_Å": {"Mg–Pd": 2.72, "Sn–Sn": 3.11}, "neighbours": {"Mg1": "8 Pd at 2.75 Å and 4 Mg at 3.11 Å", "Mg2": "4 Pd at 2.72 Å, 5 Mg (4 at 3.11 and 1 at 3.26 Å) and 4 Sn at 3.26 Å", "Pd": "8 Mg (4 at 2.72 and 4 at 2.75 Å) and 4 Pd at 3.11 Å", "Sn": "4 Sn at 3.11 Å and 8 Mg at 3.26 Å"}, "lowest_mixture_of_other_formulas": [{"formula": "MgPd", "space_group": "Pm-3m", "share_of_atoms": 0.467, "formation_energy_eV_per_atom": -0.717, "structure_is_from": "the Materials Project"}, {"formula": "Mg2Sn", "space_group": "Fm-3m", "share_of_atoms": 0.3, "formation_energy_eV_per_atom": -0.26, "structure_is_from": "the Materials Project"}, {"formula": "Mg2Pd3Sn2", "space_group": "R3m", "share_of_atoms": 0.233, "formation_energy_eV_per_atom": -0.64, "structure_is_from": "OQMD"}], "energy_above_that_mixture_meV_per_atom": 43}, "structure": {"cell": {"a": 3.111, "c": 11.323}, "sites": [["Mg", "1a", 0, 0, 0], ["Mg", "2g", 0, 0, 0.2877], ["Pd", "2h", 0.5, 0.5, 0.1457], ["Sn", "1d", 0.5, 0.5, 0.5]], "relaxed_in": "r²SCAN", "before_relaxation": {"source": "a calculated one from the Alexandria database", "space_group": "P4/mmm", "cell": {"a": 3.197, "c": 10.913}, "sites": [["Mg", "1a", 0, 0, 0], ["Mg", "2g", 0, 0, 0.2926], ["Pd", "2h", 0.5, 0.5, 0.1505], ["Sn", "1d", 0.5, 0.5, 0.5]]}}, "notes_on_the_results": {"notes": ["The relaxed crystal is itself among the listed phases, one from Alexandria.", "No lower state came from starting with parallel spins."]}, "run_times": {"relaxation_and_ground_state": ["The learned potential PET-MAD, first guess at the structure, which DFT may not use (6 atoms): 14 s on 4 vCPUs (AMD EPYC).", "r²SCAN single point, 4 runs (6 atoms): from 6 s (363 k-points, light settings) to 10 s (363 k-points, spin-polarised, light settings) on 4 vCPUs (AMD EPYC), summing to 34 s.", "r²SCAN relaxation, 2 runs (6 atoms): 14 s (392 k-points, 5 steps) and 15 s (324 k-points, 6 steps) on 4 vCPUs (AMD EPYC).", "r²SCAN relaxation (6 atoms, 726 k-points, 7 steps): 9 s on 16 vCPUs (AMD EPYC).", "r²SCAN single point with band energies (6 atoms, 392 k-points, bands at 196 k-points): 18 s on 4 vCPUs (AMD EPYC).", "r²SCAN single point with density of states (6 atoms, 243 k-points, 1,944-point k-mesh for the density of states): 13 s on 4 vCPUs (AMD EPYC).", "r²SCAN+SOC single point with density of states (6 atoms, 243 k-points, 1,944-point k-mesh for the density of states): 16 s on 16 vCPUs (AMD EPYC).", "Together these used 14 vCPU-minutes."]}}